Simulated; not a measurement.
{"formula": "Ba2Cu(OH)6", "space_group": "P2_1/c", "property": "surface energy and band edges", "of": {"face": "(0 0 1)", "terminations": ["O, with 2 H at 0.15 Å, Cu at 0.32 Å, half a plane of H at 0.48 Å and O at 0.64 Å beneath it as cut", "half a plane of H, with O at 0.68 Å beneath it as cut"]}, "method": {"name": "r²SCAN on a slab, with HSE06 for the band edges that are marked so", "program": "dft", "known_error": "Magnets with a gap are untested, and on ten faces of other crystals ionisation energies were on average 0.8 eV too low in r²SCAN and 0.4 eV off in HSE06, and up to 1.7 and 1.1 too low."}, "notes": ["The slab was started in the crystal's magnetic order, and no other was tried at the face.", "The band edges are the crystal's own, and leave out the face's states in the gap, which either side may hold.", "The moments are sizes, for each element's outermost atoms, however deep those lie. Each is within a sphere whose radius is about 0.4 of its atom's shortest bond, so a change in that bond at the face changes the value by that alone.", "The cut isn't flat, but goes round some atoms.", "The cut breaks 12.8 Ba–O (2.72 to 2.94 Å) and 2.6 Cu–O (1.95 Å) bonds per nm², besides 7.7 H···O (1.89 to 2.23 Å) hydrogen bonds, for the two new faces together.", "The slab's two sides differ, so its energy and stress are their means, and any pair of numbers is in the order of the terminations.", "The slab's atoms weren't shaken in DFT, so any distortion that orders the orbitals at the face may have been missed. In our tests with a U on six faces whose ions have a choice of orbitals, shaking lowered two surface energies, by 12 and 23%.", "The slab is bare and stoichiometric. A learned potential (PET-OMat) chose its cut and starting positions, from which r²SCAN relaxed it, with its middle held. A reconstruction may have been missed.", "The remaining notes are on the crystal's structure and ground state.", "r²SCAN can choose the wrong magnetic order, or give one to a crystal that really has none."], "caution": "The crystal's structure or ground state is in some doubt; see the notes after the results.", "values": {"mean_surface_energy_J_per_m2": 0.52, "ionisation_energy_eV": [4.96, 4.02], "electron_affinity_eV": [3.02, 2.08], "ionisation_energy_hse06_eV": [6.08, 5.24], "electron_affinity_hse06_eV": [1.77, 0.93], "empty_surface_states_below_conduction_bottom_eV": 0.82, "mean_tensile_surface_stress_averaged_over_directions_N_per_m": 0.1, "outer_atoms_move_out_from_slab_middle_A": [{"O": -0.07}, {"H": 0.11}], "moment_within_spheres_of_topmost_atoms_μB": [{"Cu": 0.62}, {"Cu": 0.68}], "their_moment_within_spheres_in_the_crystal_μB": [{"Cu": 0.67}, {"Cu": 0.67}]}, "structure": {"cell": {"a": 6.011, "b": 6.504, "c": 10.038, "beta": 124.08}, "sites": [["Ba", "4e", 0.2858, 0.0693, 0.7485], ["Cu", "2a", 0, 0, 0], ["O", "4e", 0.1389, 0.0266, 0.2279], ["O", "4e", 0.1905, 0.7383, 0.0388], ["O", "4e", 0.451, 0.2492, 0.0602], ["H", "4e", 0.2703, 0.5811, 0.7921], ["H", "4e", 0.2789, 0.7372, 0.9814], ["H", "4e", 0.3455, 0.1488, 0.4782]], "relaxed_in": "r²SCAN", "starting_structure": "a measured one from the Crystallography Open Database", "slab": {"atoms": 90, "thickness_A": 24.9, "surface_cell": {"a": 6.01, "b": 6.5, "gamma": 90.0}}}, "ground_state": {"method": "r²SCAN", "program": "dft", "energy_above_hull_meV_per_atom": 0, "magnetic_order": "antiferromagnetic", "kind_of_order_is_decided_in_this_method": false}, "notes_on_the_results": {"notes": ["The remaining notes are on the crystal's structure and ground state.", "The magnetic order is undecided, since the lowest states are too close to rank with confidence.", "The gap depends on the order: in r²SCAN and on the same k-points, another state, with a net moment of 1.0 μB per formula unit, has a gap that is 0.12 eV narrower.", "Without a U, the gap in r²SCAN of a compound with moments on an open d shell can be several times too narrow."]}, "run_times": {"this_property": ["The learned potential PET-OMat, first guess at the structure, which DFT may not use (30 atoms): 13 s on 4 vCPUs (AMD EPYC).", "The learned potential PET-OMat, screening and relaxations of candidate slabs, 4 runs: from 2.1 min (at most 96 atoms, 1 face) to 9.6 min (at most 96 atoms, 11 faces) on 16 vCPUs, summing to 20 min.", "r²SCAN relaxation in a fixed cell, 8 runs (spin-polarised, cell with vacuum): from 44 s (60 atoms, 6 k-points, 7 steps) to 1.9 min (90 atoms, 9 k-points, 6 steps) on 16 vCPUs (AMD EPYC), summing to 9.5 min.", "r²SCAN single point, 17 runs (spin-polarised): from 15 s (30 atoms, 48 k-points) to 2.5 min (90 atoms, 20 k-points, cell with vacuum) on 16 vCPUs (AMD EPYC), summing to 15 min.", "r²SCAN single point with band energies, 5 runs (spin-polarised): from 10 s (30 atoms, 24 k-points, bands at 1 k-point) to 3.6 min (90 atoms, 20 k-points, bands at 20 k-points, cell with vacuum) on 16 vCPUs (AMD EPYC), summing to 13 min.", "HSE06 single point with band energies (30 atoms, 24 k-points, bands at 2 k-points, spin-polarised): 51 s on 16 vCPUs (AMD EPYC).", "HSE06 single point, 4 runs (60 atoms, spin-polarised, cell with vacuum): from 92 s (4 k-points) to 3.0 min (6 k-points) on 16 vCPUs (AMD EPYC), summing to 8.0 min.", "Together these used 18 vCPU-hours.", "These runs were for 4 cuts of its faces together."]}}